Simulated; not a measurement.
{"material": "amorphous Sb₂₄Ge₁₈S₅₈", "nominal_atomic_percent": {"Ge": 18.0, "S": 58.0, "Sb": 24.0}, "how_its_cells_were_made": "A learned potential (a NEP) cooled 6 melts of about 100 atoms (starting temperature 1200 K) at 0.7 K/ps, under 0.3 GPa, and another, PET-MAD, annealed them. VASP, in r²SCAN+rVV10 without spin, then relaxed each glass's atoms and volume at 0 K. The melts were cooled under a load, which was chosen to bring six trial glasses near their measured densities. So fast a quench leaves more disorder than a real glass has, and the composition may really crystallise or unmix.", "cell": "Number 6 of 6. One cell's values scatter about the glass's.", "atoms_in_the_cell": {"Ge": 18, "S": 58, "Sb": 24}, "structure": {"method": "A learned potential's quench, last relaxed in r²SCAN+rVV10 by our DFT code.", "cubic_cell_side_angstrom": 13.878, "positions_angstrom": {"Ge": [[6.89, 12.64, 2.1], [10.44, 11.12, 9.69], [4.08, 11.83, 3.92], [12.43, 0.79, 7.74], [6.05, 4.1, 4.72], [4.17, 4.75, 7.29], [7.25, 3.33, 8.37], [12.61, 10.51, 12.68], [11.26, 2.39, 2.56], [4.56, 9.54, 7.52], [10.22, 13.49, 10.42], [11.83, 10.82, 4.43], [6.65, 10.72, 10.1], [1.33, 2.69, 7.59], [1.13, 11.33, 3.99], [12.31, 0.59, 5.17], [7.27, 11.41, 5.75], [8.65, 0.47, 13.08]], "S": [[11.95, 5.63, 12.04], [11.0, 2.62, 4.77], [10.63, 11.13, 13.34], [7.94, 3.69, 3.65], [9.77, 0.78, 2.19], [5.82, 9.44, 5.71], [7.15, 8.29, 2.6], [8.35, 11.94, 3.55], [6.33, 0.92, 2.56], [2.95, 3.41, 9.01], [13.63, 12.04, 5.64], [2.85, 10.03, 4.49], [0.15, 12.12, 13.27], [5.64, 2.79, 6.48], [5.14, 11.24, 2.07], [3.1, 7.84, 7.29], [4.26, 3.83, 3.4], [7.67, 12.37, 0.05], [5.56, 8.85, 9.38], [8.07, 13.77, 10.92], [0.36, 6.27, 8.73], [9.28, 8.11, 5.52], [8.81, 4.66, 7.18], [8.78, 6.78, 13.59], [13.47, 13.08, 9.03], [2.96, 10.42, 11.65], [6.77, 12.15, 8.36], [13.45, 2.51, 8.92], [1.1, 4.75, 2.49], [5.51, 1.68, 12.98], [12.3, 9.99, 10.45], [3.35, 7.35, 2.03], [11.02, 10.69, 7.52], [3.69, 4.52, 13.51], [5.39, 12.91, 5.3], [10.96, 4.22, 1.35], [3.12, 13.08, 13.77], [10.33, 0.91, 8.58], [9.58, 6.62, 9.9], [12.96, 8.76, 5.31], [4.54, 13.6, 10.69], [11.77, 2.33, 12.04], [5.84, 5.26, 8.89], [10.77, 8.58, 2.23], [3.18, 11.27, 7.93], [1.82, 1.95, 12.31], [0.82, 3.99, 5.88], [2.99, 6.66, 10.95], [2.09, 0.88, 6.6], [8.71, 9.74, 10.14], [8.3, 3.84, 11.77], [13.12, 1.56, 1.67], [5.79, 8.93, 13.17], [6.01, 6.26, 5.25], [13.43, 10.65, 2.61], [13.82, 8.74, 13.3], [11.83, 5.74, 4.35], [2.29, 13.11, 3.32]], "Sb": [[6.98, 5.96, 12.02], [10.45, 4.26, 10.53], [1.82, 8.17, 9.38], [7.21, 2.6, 0.59], [2.83, 5.79, 3.94], [4.59, 13.3, 8.23], [3.36, 1.77, 0.33], [7.41, 6.67, 7.34], [8.44, 1.26, 4.19], [12.87, 7.59, 3.04], [2.15, 13.42, 11.54], [10.53, 7.63, 11.86], [1.86, 10.38, 13.87], [1.37, 4.89, 10.49], [12.92, 3.47, 13.86], [1.92, 6.07, 0.55], [5.78, 5.29, 0.69], [11.36, 7.07, 6.35], [7.91, 9.15, 0.43], [9.14, 7.0, 3.27], [11.33, 13.65, 12.88], [13.46, 10.89, 7.98], [5.26, 11.38, 12.36], [0.92, 1.8, 4.56]]}}, "density": {"method": "The volume that VASP's r²SCAN+rVV10 gave after the learned potential's quench.", "known_error": "It was about 4% under the measured density in 32 chalcogenide glasses and films.", "g_per_cm3": 3.78}, "thermal_conductivity": {"method": "Calculated by the harmonic theory of Allen and Feldman, in r²SCAN+rVV10 without spin, by our plane-wave PAW DFT code. That relaxed the cell's atoms again at its volume, to 0.003 eV/Å, and found its force constants by perturbation theory, at 300 eV and Γ. They were interpolated to 4×4×4 wavevectors, with the long-ranged forces of the Born charges. A mode's diffusivity sums its couplings to the others by the heat flux, and we gave that sum's delta function a Gaussian's standard deviation of 0.52 meV, which is four spacings of the lower half of the modes. The modes have Bose–Einstein statistics, and the structure is frozen at every temperature. Anharmonicity, the long free paths of sound waves, any electrons' heat and a film's interfaces are left out.", "known_error": "It usually reads low, and it failed its check on changes. For about 35 chalcogenide glasses and films at room temperature, it gave a median of about 0.75 of the measured value, and 0.6 to 1.15 for eight in ten. Most bulk selenides read about 0.7, as did Ge₂Sb₂Te₅, the best-measured film, while one laboratory's films and two Te-rich glasses mostly read high. It followed the changes among bulk Ge–Ga–Se glasses, but among like tellurides it did worse than assuming none. Other temperatures are unchecked, and many such glasses soften or crystallise below 600 K.", "at_300_k_w_per_m_k": 0.179, "along_x_y_and_z_at_300_k_w_per_m_k": [0.19, 0.165, 0.181], "by_temperature_w_per_m_k": {"100 K": 0.145, "150 K": 0.162, "200 K": 0.171, "250 K": 0.176, "300 K": 0.179, "400 K": 0.182, "500 K": 0.183, "600 K": 0.184}}, "dielectric_response": {"method": "Perturbation theory in r²SCAN+rVV10 by our DFT code, on one shifted k-point, with the ions' part from the harmonic modes at Γ. One soft mode can dominate that part in a cell.", "known_error": "These weren't checked against measurements, and defect levels in a quenched cell's gap can inflate them. In 99 chalcogenide cells the electronic constant was a median 6% above that of a method in VASP, and the static one 9%.", "electronic_dielectric_constant": 7.49, "static_dielectric_constant": 16.8, "mean_born_charges_e": {"Ge": 2.38, "S": -1.9, "Sb": 2.82}}, "run_times": ["r²SCAN+rVV10 relaxation, perturbation theory with a field and Allen–Feldman sums in our DFT code (100 atoms): 566 s on 16 vCPUs (AMD EPYC)."]}